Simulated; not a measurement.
{"material": "amorphous Ta₇₂Hf₁₉Al₉ oxide", "family": "amorphous high-κ oxides", "design": {"base": "Ta", "second": "Hf", "second_percent": 19, "third": "Al", "third_percent": 9, "fourth": null, "fourth_percent": 0, "nitrogen": 0}, "nominal_atomic_percent": {"Al": 2.71, "Hf": 5.73, "O": 69.83, "Ta": 21.72}, "method": "The learned potential PET-MAD-S 1.6 cooled 6 melts of about 98 atoms (starting temperature 4100 to 4500 K) at 90 to 98 K/ps, with its pressure corrected to DFT's, to 45% of their starting temperature, and then to 300 K in a few ps. r²SCAN+rVV10 then relaxed each glass's atoms and volume at 0 K. Springs kept the hot anions from pairing. So fast a quench leaves more disorder than a real glass has, and the composition may really crystallise or unmix. VASP then calculated the cells in r²SCAN+rVV10 at one k-point, without spin. A cell counts as relaxed if no force is over 0.15 eV/Å. A learned potential proposes how the ions follow a strain or a field, and directions in which it slides are pinned. That can leave one cell's modulus a fifth too high. The moduli are Voigt's averages, an upper bound. Neighbours are counted within 1.32 times the cation's usual distance to its three nearest anions, and their means are over the cations. The mean bond length averages each kind of bond's median. The formation energy is from the elements' crystals and molecules, whose runs had their own cutoff and k-meshes, with no correction. The electrons' responses are plain r²SCAN's. The spectrum is of independent electrons on a finer mesh, with the empty bands raised by HSE06's shift. Tauc's line is fitted where α is 30,000 to 200,000 per cm, and no gap is given where it ends well below the cells' lowest transitions. The index is at 633 nm, from ε∞ in a finite field, with that spectrum's dispersion.", "check_against_measurements": {"summary": "Against measurements on dense films and bulk glasses of oxides and oxynitrides, this method's mean error, and its root-mean-square error in a change, were: density 1% low and 5% (45 cases); Young's modulus 18% low and 21% (29 cases); index 1% high and 3% (34 cases); dielectric constant κ 3% low and 37% (76 cases); Tauc gap 13% low and 23% (31 cases, and 1 with no value). Over amorphous materials of all sorts, they were 1% high and 2% for 50 bond lengths, and 1% high and 13% for 53 coordination numbers. No formation energy or thermal conductivity was compared.", "properties": {"density": {"bar": "met", "least_change_taken_as_resolved": "12%"}, "Young's modulus": {"bar": "missed, with an error in a change of 21% (23% among films), against a bar of 11% and 64% for predicting no change", "least_change_taken_as_resolved": "26%"}, "refractive index": {"bar": "missed, with an error in a change of 4.1% among films, against a bar of 3.5% and 19% for predicting no change", "least_change_taken_as_resolved": "7%"}, "dielectric constant κ": {"bar": "missed, with an error in a change of 37% (45% among films), against a bar of 15% and 90% for predicting no change", "least_change_taken_as_resolved": "57%"}, "Tauc gap": {"bar": "missed, with an error in a change of 23%, against a bar of 9% and 39% for predicting no change", "least_change_taken_as_resolved": "26%"}, "mean bond length": {"bar": "missed, with an error in a change of 2.7% among films, against a bar of 2% and 22% for predicting no change", "least_change_taken_as_resolved": "4%"}, "mean coordination number": {"bar": "missed, with an error in a change of 13% (15% among films), against a bar of 10% and 69% for predicting no change", "least_change_taken_as_resolved": "17%"}}}, "density_g_per_cm3": {"mean": 7.749, "standard_error": 0.157, "cells": 6}, "youngs_modulus_gpa": {"mean": 105.672, "standard_error": 5.616, "cells": 6}, "refractive_index": {"mean": 2.076, "standard_error": 0.02, "cells": 4}, "static_dielectric_constant": {"mean": 17.394, "standard_error": 1.001, "cells": 4}, "tauc_gap_ev": {"mean": 4.787, "standard_error": 0.035, "cells": 4}, "mean_coordination": {"mean": 5.775, "standard_error": 0.063, "cells": 6}, "mean_bond_length_angstrom": {"mean": 1.987, "standard_error": 0.006, "cells": 6}, "formation_energy_ev_per_atom": {"mean": -3.155, "standard_error": 0.007, "cells": 6}, "reuss_lower_bound_on_youngs_modulus_gpa": 88.351, "neighbours": {"Al": {"O": {"number": 4.562, "median_distance_angstrom": 1.806}}, "Hf": {"O": {"number": 6.353, "median_distance_angstrom": 2.102}}, "O": {"Al": {"number": 0.177, "median_distance_angstrom": 1.806}, "Hf": {"number": 0.524, "median_distance_angstrom": 2.102}, "Ta": {"number": 1.794, "median_distance_angstrom": 1.971}}, "Ta": {"O": {"number": 5.773, "median_distance_angstrom": 1.971}}}, "spectrum": {"note": "Near and below the gap it includes the defect states that so fast a quench leaves.", "photon_energy_ev": [3.8, 4.3, 4.8, 5.3, 5.8, 6.3, 6.8, 7.3, 7.8], "epsilon_2": [0.0, 0.0, 0.061, 0.676, 2.395, 4.127, 5.099, 5.183, 4.842]}, "notes_on_the_results": {"remarks": ["HSE06's highest filled and lowest empty levels at Γ, which may be a defect's, lie 4.67, 4.71, 4.62, 4.67 eV apart in the cells. It puts the six levels on each side of the gap 1.07 eV further apart, on average, than r²SCAN does.", "Tauc's line is fitted to the cells' mean r²SCAN spectrum of independent electrons, raised by that much, where α is 30,000 to 200,000 cm⁻¹. α first reaches 10,000 cm⁻¹ at 4.90 eV and 100,000 cm⁻¹ at 5.45 eV.", "The cells' own indices are 2.105, 2.103, 2.020, 2.074, and those cells' mean density is 7.650 g/cm³."]}, "run_times": ["melt and quench on the learned potential PET-MAD-S 1.6 (with VASP's single points, to correct its pressure), 6 runs (96 to 100 atoms): 6,678 to 10,663 s each on 4 vCPUs (AMD EPYC).", "r²SCAN+rVV10 relaxation in VASP, 6 runs (96 to 100 atoms): 572 to 2,584 s each on 16 vCPUs (AMD EPYC, Intel Xeon).", "r²SCAN response to a field in VASP, 4 runs (96 to 100 atoms): 875 to 1,578 s each on 16 vCPUs (Intel Xeon).", "r²SCAN+rVV10 force constants in VASP, 4 runs (96 to 100 atoms): 693 to 1,297 s each on 16 vCPUs (AMD EPYC, Intel Xeon).", "r²SCAN+rVV10 elastic constants in VASP, 6 runs (96 to 100 atoms): 1,045 to 2,367 s each on 16 vCPUs (AMD EPYC, Intel Xeon).", "HSE06 levels in VASP, 4 runs (96 to 100 atoms): 190 to 341 s each on 16 vCPUs (AMD EPYC, Intel Xeon).", "r²SCAN optical spectrum in VASP, 4 runs (96 to 100 atoms): 689 to 941 s each on 16 vCPUs (AMD EPYC, Intel Xeon)."]}